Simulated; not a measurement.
{"material": "amorphous SiO₂/largely crystalline HfO₂ with an oxide layer of 50% Rb and 50% Ta", "family": "dipole layers between amorphous silica and largely crystalline hafnia", "design": {"dopant": "Rb", "codopant": "Ta", "share": 50}, "added_cations_1e14_per_cm2": {"Rb": 3.63, "Ta": 3.63}, "method": "Learned potentials made this structure. NEP89 quenched the two films, and PET-MAD relaxed them, and then, with every mass set to 25 u, melted the middle of the stack at 5000 K, held it at 3200 K for 4.5 ps, cooled it to 1400 K in 9 ps and then to 100 K, and relaxed it. r²SCAN at 500 eV (PAW, Γ point, dipole correction) then relaxed it for up to 12 steps, towards 0.12 eV/Å. Atoms tagged 0 stayed where the potentials put them, and those tagged 2 moved as one body. The undoped stacks' and crystalline oxides' values were calculated beforehand in the DFT code, with the same PAW files. A threshold shift is the vacuum step of a blank, which is the same stack with a layer of HfO₂, less this stack's.", "check_against_measurements": "This method missed its check: for six elements, differences between mean shifts were 0.32 V off, where 0.25 was allowed and predicting no change gives 0.44. That supports a large change's direction, and not its size. The other quantities are unchecked. No measured shift was compared for Rb.", "limits": "There is no silicon channel, gate metal or fixed charge, and the layer was put at the interface by hand. The potentials have no explicit long-range electrostatics. PET-MAD's energies favour large dipoles more than r²SCAN's do, so it probably exaggerates differences between layers. The slab's free faces can set its gap. The melt's height is fixed by an assumed volume for each oxide, which the added thickness mostly repeats.", "note": "This is one small glass. Its step scatters from glass to glass by 0.6 to 1.2 V, depending on the layer, so only the mean of many is a prediction. A state's shares are as the DFT code divides it among the atoms, and another division would give other shares.", "zero_of_the_shifts": "The blank only adds HfO₂ to HfO₂, which should shift nothing, yet its vacuum step lies 0.26 ± 0.05 V from that of the stack with no layer, for an unknown cause. So the zero of these shifts is unsure by about that much, and those from the blank were mostly more negative than the measured ones.", "threshold_shift_of_all_cells_V": {"mean": -1.18, "standard_error": 0.084, "cells": 128, "mean_from_the_stack_with_no_layer": -0.916}, "r2SCAN": {"vacuum_step_hafnia_less_silica_eV": 2.07, "slab_gap_eV": 2.366, "highest_filled_state_shares": {"Si": 0.0, "O": 0.95, "Hf": 0.05, "Rb": 0.0, "Ta": 0.0}, "lowest_empty_state_shares": {"Si": 0.25, "O": 0.72, "Hf": 0.0, "Rb": 0.03, "Ta": 0.0}, "threshold_shift_V": -3.443, "largest_force_left_eV_per_angstrom": 0.205, "dopants": {"Rb": {"effective_coordination_number": 5.25, "oxygen_bond_angstrom": 2.874, "share_of_its_oxygens_on_Si": 0.4, "share_of_its_oxygens_on_Hf": 0.45}, "Ta": {"effective_coordination_number": 4.42, "oxygen_bond_angstrom": 1.904, "share_of_its_oxygens_on_Si": 0.12, "share_of_its_oxygens_on_Hf": 0.56}}, "Si_O_Si_bridges": 47, "oxygens_on_one_Si": 2, "O_O_bonds": 0}, "structure_from_the_learned_potentials": {"cell_angstrom": [10.5, 10.5, 29.0], "elements": "Si Si Si O Si O Si O O O O Si Si Si Si O O Si O Si Si O O Si O Si O O Si O O Si O Si O Si Si O Si Si Si O O O O O O O O Si O O O O Si O O O O O O O O O O O O O O O O O O Hf Hf O O O O O O O O O Hf O O O O O O O O Hf O O O Hf O Hf O O Hf O Hf Hf Hf O O O Hf O O Hf Hf O O Hf O O Hf Hf O O O Hf Hf O O Hf Hf O Hf O O O O Hf Hf O O Hf O O O O Rb O Ta Rb O O O Ta Rb O O Ta O Rb O O Ta O", "tags": "10111100011101110101110110100110100001000111000001010100100100000101011121111211211122212221211122121122112222222211222211212111121121211212122111111111111111111111", "positions_angstrom": [[3.087, 6.585, 11.309], [4.583, 10.281, 5.944], [5.87, 5.78, 10.873], [2.895, 0.038, 12.167], [10.39, 8.817, 11.806], [8.379, 3.918, 9.887], [7.96, 3.932, 8.33], [3.571, 0.845, 5.186], [2.392, 4.998, 7.448], [2.061, 2.548, 11.874], [5.863, 6.739, 9.553], [8.637, 6.46, 11.607], [2.43, 1.911, 5.703], [3.041, 1.356, 11.315], [4.657, 3.201, 10.171], [2.914, 0.898, 9.734], [4.439, 0.126, 7.547], [1.932, 3.991, 11.09], [9.932, 1.533, 7.202], [9.531, 3.816, 11.0], [8.978, 0.911, 11.224], [4.546, 6.008, 11.729], [4.771, 2.489, 8.725], [2.565, 9.188, 13.042], [5.863, 4.206, 10.491], [3.667, 1.329, 8.348], [2.957, 6.707, 9.679], [2.744, 3.464, 5.275], [8.448, 7.494, 6.501], [9.184, 7.809, 12.318], [1.252, 5.071, 16.584], [3.612, 7.319, 6.231], [2.029, 5.445, 11.845], [7.721, 10.218, 5.762], [0.664, 5.128, 5.582], [2.115, 6.365, 8.279], [6.062, 6.389, 7.969], [9.405, 2.396, 11.731], [2.249, 4.91, 5.823], [8.604, 1.15, 8.056], [9.87, 1.815, 5.598], [3.224, 3.974, 10.105], [0.244, 8.281, 10.281], [8.772, 6.655, 10.003], [9.361, 3.34, 5.261], [0.924, 1.578, 5.134], [7.606, 2.42, 7.871], [9.434, 7.773, 7.779], [8.337, 8.736, 5.46], [10.018, 7.298, 9.191], [4.711, 6.505, 7.109], [4.544, 2.04, 11.323], [7.852, 10.403, 7.375], [7.645, 0.441, 11.965], [9.651, 4.77, 6.004], [9.295, 4.494, 7.577], [0.614, 6.212, 8.795], [6.132, 10.405, 5.417], [3.072, 6.178, 5.175], [9.355, 5.068, 12.049], [4.128, 8.732, 5.645], [7.008, 7.414, 7.194], [8.808, 6.131, 5.67], [6.715, 4.896, 7.959], [2.352, 7.602, 7.241], [1.007, 8.768, 12.963], [8.712, 0.802, 5.019], [3.203, 8.009, 12.081], [2.51, 1.845, 7.33], [8.846, 0.874, 9.607], [7.048, 6.261, 11.878], [0.508, 3.925, 10.352], [8.456, 1.572, 23.908], [2.852, 6.898, 19.898], [8.038, 10.298, 19.84], [6.988, 1.584, 20.023], [6.999, 5.015, 20.029], [8.426, 3.322, 21.953], [4.324, 5.082, 16.645], [3.16, 9.61, 14.48], [0.771, 8.558, 23.981], [4.307, 8.504, 20.32], [3.982, 7.005, 18.224], [1.712, 8.547, 20.118], [4.58, 5.06, 22.437], [8.46, 8.564, 23.917], [8.423, 10.311, 21.961], [1.53, 6.982, 18.172], [5.7, 3.313, 22.141], [3.21, 1.564, 23.92], [8.429, 6.822, 21.952], [4.311, 1.511, 20.31], [0.456, 6.816, 22.152], [2.857, 3.277, 19.866], [5.86, 10.166, 13.85], [9.558, 5.058, 20.311], [3.212, 8.555, 23.908], [7.17, 6.813, 23.534], [1.761, 1.548, 20.176], [9.836, 5.068, 22.439], [1.434, 3.227, 18.392], [9.452, 3.42, 18.299], [7.164, 3.318, 23.534], [3.177, 6.794, 21.96], [8.09, 6.735, 19.782], [2.817, 10.301, 19.867], [9.836, 8.563, 22.45], [3.17, 10.317, 21.963], [3.171, 3.304, 21.954], [3.21, 5.051, 23.914], [9.837, 1.566, 22.446], [0.769, 1.566, 23.976], [0.767, 5.066, 23.972], [7.168, 10.315, 23.542], [5.509, 8.542, 18.584], [5.375, 8.637, 16.408], [0.448, 3.316, 22.155], [1.921, 10.311, 23.551], [6.021, 8.561, 23.965], [0.449, 10.313, 22.168], [8.093, 3.325, 19.79], [5.448, 4.942, 18.492], [6.015, 5.064, 23.963], [1.325, 10.33, 18.4], [8.457, 5.072, 23.904], [0.307, 5.048, 18.549], [5.455, 1.505, 18.566], [10.407, 8.862, 16.435], [7.015, 8.492, 20.039], [1.92, 6.807, 23.544], [0.232, 8.567, 18.548], [9.495, 6.738, 18.327], [4.579, 1.565, 22.443], [9.536, 8.637, 20.223], [6.017, 1.57, 23.966], [9.519, 1.548, 20.279], [6.567, 6.715, 18.246], [4.588, 8.559, 22.441], [0.28, 1.6, 18.673], [5.695, 10.314, 22.157], [9.262, 10.388, 18.198], [1.92, 3.312, 23.542], [5.702, 6.81, 22.143], [4.305, 5.088, 20.211], [4.116, 10.24, 18.376], [10.15, 10.376, 11.566], [2.637, 2.704, 15.898], [6.602, 10.274, 18.366], [2.782, 6.201, 16.685], [5.664, 6.427, 14.671], [1.775, 5.129, 19.966], [4.9, 1.135, 16.317], [7.609, 0.114, 15.863], [7.567, 0.707, 13.996], [5.633, 9.591, 10.68], [6.642, 3.295, 18.179], [9.446, 0.309, 14.202], [4.822, 10.055, 15.424], [7.334, 2.446, 14.117], [9.148, 3.862, 15.575], [4.144, 3.154, 18.377], [2.935, 7.026, 15.126], [9.532, 10.452, 16.149], [0.049, 1.462, 16.526]]}, "structure_after_r2SCAN": {"cell_angstrom": [10.5, 10.5, 29.0], "elements": "Si Si Si O Si O Si O O O O Si Si Si Si O O Si O Si Si O O Si O Si O O Si O O Si O Si O Si Si O Si Si Si O O O O O O O O Si O O O O Si O O O O O O O O O O O O O O O O O O Hf Hf O O O O O O O O O Hf O O O O O O O O Hf O O O Hf O Hf O O Hf O Hf Hf Hf O O O Hf O O Hf Hf O O Hf O O Hf Hf O O O Hf Hf O O Hf Hf O Hf O O O O Hf Hf O O Hf O O O O Rb O Ta Rb O O O Ta Rb O O Ta O Rb O O Ta O", "tags": "10111100011101110101110110100110100001000111000001010100100100000101011121111211211122212221211122121122112222222211222211212111121121211212122111111111111111111111", "positions_angstrom": [[2.978, 6.514, 11.287], [4.583, 10.281, 5.944], [5.773, 5.748, 10.88], [2.706, -0.024, 12.148], [10.218, 8.803, 11.825], [8.305, 3.892, 9.89], [7.96, 3.932, 8.33], [3.571, 0.845, 5.186], [2.392, 4.998, 7.448], [1.967, 2.482, 11.847], [5.812, 6.705, 9.546], [8.547, 6.403, 11.59], [2.43, 1.911, 5.703], [2.956, 1.287, 11.322], [4.578, 3.155, 10.193], [2.912, 0.848, 9.711], [4.439, 0.126, 7.547], [1.827, 3.906, 11.053], [9.932, 1.533, 7.202], [9.419, 3.749, 11.035], [8.81, 0.876, 11.195], [4.446, 5.981, 11.727], [4.771, 2.489, 8.725], [2.402, 9.089, 13.002], [5.764, 4.18, 10.498], [3.667, 1.329, 8.348], [2.968, 6.653, 9.648], [2.744, 3.464, 5.275], [8.448, 7.494, 6.501], [9.02, 7.777, 12.272], [0.386, 4.415, 16.358], [3.612, 7.319, 6.231], [1.914, 5.372, 11.764], [7.721, 10.218, 5.762], [0.664, 5.128, 5.582], [2.115, 6.365, 8.279], [6.062, 6.389, 7.969], [9.176, 2.352, 11.79], [2.249, 4.91, 5.823], [8.604, 1.15, 8.056], [9.87, 1.815, 5.598], [3.124, 3.889, 10.067], [0.113, 8.314, 10.282], [8.736, 6.571, 9.974], [9.361, 3.34, 5.261], [0.924, 1.578, 5.134], [7.606, 2.42, 7.871], [9.434, 7.773, 7.779], [8.337, 8.736, 5.46], [9.976, 7.278, 9.209], [4.711, 6.505, 7.109], [4.45, 1.994, 11.338], [7.852, 10.403, 7.375], [7.365, 0.361, 11.64], [9.651, 4.77, 6.004], [9.295, 4.494, 7.577], [0.612, 6.229, 8.804], [6.132, 10.405, 5.417], [3.072, 6.178, 5.175], [9.274, 5.023, 12.046], [4.128, 8.732, 5.645], [7.008, 7.414, 7.194], [8.808, 6.131, 5.67], [6.715, 4.896, 7.959], [2.352, 7.602, 7.241], [0.839, 8.71, 12.945], [8.712, 0.802, 5.019], [2.995, 7.963, 11.958], [2.51, 1.845, 7.33], [8.94, 0.902, 9.576], [6.967, 6.192, 11.855], [0.385, 3.804, 10.35], [7.449, 0.89, 23.743], [1.902, 6.217, 19.732], [7.08, 9.632, 19.681], [6.019, 0.906, 19.905], [6.027, 4.342, 19.883], [7.419, 2.641, 21.788], [3.421, 4.41, 16.492], [2.96, 9.299, 14.452], [-0.236, 7.876, 23.816], [3.315, 7.834, 20.144], [3.024, 6.398, 18.022], [0.726, 7.847, 19.949], [3.573, 4.379, 22.273], [7.452, 7.883, 23.752], [7.416, 9.63, 21.796], [0.578, 6.273, 17.995], [4.693, 2.632, 21.976], [2.203, 0.883, 23.755], [7.422, 6.141, 21.787], [3.302, 0.836, 20.158], [-0.551, 6.135, 21.987], [1.892, 2.608, 19.717], [5.307, 9.81, 13.431], [8.578, 4.376, 20.113], [2.205, 7.874, 23.743], [6.163, 6.132, 23.369], [0.779, 0.881, 20.003], [8.829, 4.387, 22.274], [0.503, 2.572, 18.212], [8.52, 2.73, 18.12], [6.158, 2.636, 23.369], [2.17, 6.112, 21.795], [7.115, 6.062, 19.612], [1.855, 9.622, 19.703], [8.829, 7.882, 22.286], [2.164, 9.636, 21.798], [2.164, 2.623, 21.789], [2.203, 4.37, 23.749], [8.83, 0.884, 22.281], [-0.238, 0.885, 23.811], [-0.24, 4.384, 23.807], [6.16, 9.634, 23.377], [4.552, 7.886, 18.427], [4.698, 8.024, 16.256], [-0.559, 2.634, 21.99], [0.914, 9.63, 23.386], [5.014, 7.88, 23.8], [-0.558, 9.632, 22.003], [7.149, 2.652, 19.63], [4.512, 4.242, 18.375], [5.008, 4.383, 23.798], [0.346, 9.639, 18.261], [7.45, 4.391, 23.74], [-0.628, 4.377, 18.397], [4.519, 0.85, 18.474], [9.52, 8.198, 16.231], [6.032, 7.826, 19.866], [0.912, 6.126, 23.38], [-0.697, 7.856, 18.405], [8.539, 6.067, 18.15], [3.572, 0.884, 22.278], [8.55, 7.981, 20.021], [5.01, 0.889, 23.802], [8.537, 0.855, 20.094], [5.609, 6.031, 18.076], [3.581, 7.878, 22.276], [-0.658, 0.948, 18.526], [4.688, 9.633, 21.992], [8.279, 9.767, 17.96], [0.913, 2.63, 23.377], [4.695, 6.128, 21.978], [3.317, 4.436, 20.036], [3.183, 9.595, 18.221], [9.958, 10.363, 11.639], [1.87, 1.927, 15.826], [5.682, 9.62, 18.171], [1.904, 5.56, 16.484], [5.13, 5.705, 14.908], [0.792, 4.458, 19.822], [4.28, 0.635, 16.276], [6.722, -0.529, 15.502], [6.948, 0.32, 13.635], [5.27, 9.376, 10.659], [5.715, 2.624, 18.052], [8.725, -0.206, 14.063], [4.694, 9.621, 15.385], [6.656, 2.029, 13.95], [8.62, 3.239, 15.343], [3.212, 2.491, 18.247], [2.141, 6.424, 14.952], [8.693, 9.8, 16.029], [-0.756, 0.777, 16.365]]}, "run_times": ["melt and quench of 2 cells with the learned potential PET-MAD, 64 runs (164 atoms): 2,657 to 6,683 s each on 4 vCPUs (AMD EPYC, Intel Xeon).", "r²SCAN relaxation, 128 runs (164 atoms): 102 to 1,099 s each on 16 vCPUs (AMD EPYC, Intel Xeon).", "HSE06 single point, 4 runs (164 atoms): 450 to 1,037 s each on 16 vCPUs (AMD EPYC, Intel Xeon)."]}